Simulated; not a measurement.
{"formula": "Zr4Ni3Pd", "space_group": "Pmm2", "property": "optical response and colour of a metal", "method": {"name": "r²SCAN", "program": "dft", "known_error": "In our tests on 21 metals, its reflectance near 633 nm missed the measured one by 4 percentage points in the median, but by 19 to 28 in copper, TiN and AuAl₂, and in an earlier test by 38 in VN."}, "notes": ["The spectrum is that of independent particles, without local fields or spin–orbit coupling. The free electrons' damping isn't calculated, but taken as 0.1 eV. The transitions between bands are smeared by 0.1 eV, and their lifetimes, which would smooth peaks and dips, are left out.", "A reflectance is a flat surface's at normal incidence, and the colour is that of its mirror reflection in daylight. They and ε are means over polarisations. The film is free-standing and has that mean ε, and the sunlight is AM1.5G. The sphere is far smaller than the wavelength, and a value for a range is a mean over photon energy.", "The lowest plasmon is taken as the first energy at which ε₁ rises through zero with an ε₂ under 2, or under 5 if that zero is sharp. The strongest peak of energy loss can lie far higher. Over 8 eV ε₁ often grazes zero, so the plasmon can be many eV wide, and another zero could have counted. Its energy hasn't been tested against measurement."], "values": {"unscreened_plasma_energy_of_free_electrons_eV": 3.39, "least_unscreened_plasma_energy_over_polarisations_eV": 3.07, "polarisation_of_plasmon_and_onset": "along a", "lowest_plasmon_eV": 14.29, "interband_onset_eV": null, "reflectance_percent": {"450 nm": 50, "550 nm": 53, "633 nm": 54, "650 nm": 54}, "permittivity_at_633_nm": {"ε1": 0.52, "ε2": 20}, "interband_ε2": {"0.5 eV": 67, "0.75 eV": 56, "1 eV": 44, "1.25 eV": 34, "1.5 eV": 25, "2 eV": 19, "3 eV": 17, "5 eV": 9.8}, "colour_CIELAB": {"L*": 78, "a*": -1, "b*": 3, "C*": 3}, "sunlight_absorbed_by_an_opaque_piece_percent": 42, "daylight_through_a_10_nm_film_percent": 23, "width_of_hyperbolic_range_eV": 0.0, "absorption_of_a_small_sphere_in_water_um2_per_um3": {"400 to 700 nm": 14, "700 to 1350 nm": 5.0}, "mean_interband_ε2_from_800_to_2500_nm": 44}, "structure": {"cell": {"a": 3.298, "b": 4.128, "c": 10.112}, "sites": [["Zr", "1a", 0, 0, 0], ["Zr", "1b", 0, 0.5, 0.2909], ["Zr", "1c", 0.5, 0, 0.5057], ["Zr", "1d", 0.5, 0.5, 0.7736], ["Ni", "1a", 0, 0, 0.725], ["Ni", "1b", 0, 0.5, 0.561], ["Ni", "1c", 0.5, 0, 0.2353], ["Pd", "1d", 0.5, 0.5, 0.0604]], "relaxed_in": "r²SCAN", "starting_structure": "a calculated one from the Alexandria database"}, "ground_state": {"method": "r²SCAN", "program": "dft", "energy_above_hull_meV_per_atom": 17, "magnetic_order": "none"}, "notes_on_the_results": {"notes": ["The free electrons' plasma energy is 3.39 eV (3.9 along a, 3.1 along b and 3.2 along c). The plasmon is given for light polarised along a, where the crystal conducts best. With the transitions between bands, the lowest plasmon lies at 14.29 eV, where that polarisation's ε₁ rises through zero and ε₂, with the free electrons' part, is 0.97.", "For light polarised along a, the ε₂ of the transitions between bands is already over 1 at 0.3 eV, the lowest energy that is looked at, so no onset is given. A clear window, in which it stays under 1 just above the plasmon, is looked for only where the plasmon lies under 5 eV.", "At 633 nm, by axis, ε is −4.7 + 20i along a, 4.1 + 21i along b and 2.2 + 19i along c. Depending on the polarisation, it reflects 59% along a, 51% along b and 51% along c, a contrast of 8 points.", "The absorption of a small sphere of it in water has no strong, clear peak between 0.5 and 5 eV, but rises to 51 μm² per μm³ by 5 eV. The sphere's plasmon needs ε₁ near −3.5 and a small ε₂.", "From 1.48 eV to 3.16 eV, ε₁ is negative for one polarisation and positive for another, and that is the widest of several such stretches. But to count as hyperbolic it has to be larger in size than ε₂ in both, and no such range is 0.05 eV wide. Within that stretch it comes nearest at 1.72 eV, where ε is −8.3 + 27i along a, 5.2 + 21i along b and 0.73 + 18i along c."]}, "run_times": {"this_property": ["r²SCAN single point with independent-particle optics (8 atoms, 432 k-points, 216-point k-mesh for the optics, 144 bands, k·p interpolation between the k-points): 2.2 min on 4 vCPUs (AMD EPYC)."]}}